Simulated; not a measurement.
{"material": "amorphous Nb₀.₇Ga₀.₃O₂.₂ on 4H-SiC", "family": "amorphous insulators on GaN and silicon carbide", "design": {"channel": "4H-SiC", "host": "Nb", "guest": "Ga", "share": 0.3, "nitrogen": 0}, "what": "one cell of amorphous Nb₀.₇Ga₀.₃O₂.₂", "formula": "Ga9Nb21O66", "method": "Quenched from the melt with the learned potential PET-MAD, which also gave the vibrations, and relaxed with its cell in r²SCAN (our DFT code). The gap with vibrations is from one snapshot, so its difference from the gap at rest is noisy. A gap is at Γ. It passes over one filled level for every 20 anions, and up to as many empty ones that are spread over fewer than ten atoms. The number of empty levels that are passed over is 0 in r²SCAN, 0 in HSE06, and in dielectric-dependent PBE0 0 at rest and 1 in the snapshot. So those four gaps may not all end on the same level. With no empty level passed over in each, and the same filled ones, the gaps would be 3.78, 4.84, 5.77 and 5.22 eV. Our DFT code is version 0.2.0, and VASP is version 6.6.1, in our patched build r10. PET-MAD gives forces in two ways, as the gradient of its energy and by a quicker direct prediction, which needn't agree with it. This cell was quenched with the gradient, and the glasses in the method's own check against measurements with the direct forces. The optical permittivity is from r²SCAN in VASP.", "check_against_measurements": {"summary": "Barriers for holes were compared with 18 photoemission values from three groups, mostly of simple oxides on GaN. A change of insulator within one group's values was 0.63 eV off, against 1.03 eV for predicting no change, but among the metal oxides alone it was hardly better than predicting no change. Barriers for electrons failed the same check (1.6 eV off, no better than no change), and oxynitrides, the interface's own dipole and the other properties are unchecked.", "properties": {"barrier for holes": {"bar": "missed, with an error in a change of 0.63 eV, where 0.5 was allowed and predicting no change gives 1.03", "least_change_taken_as_resolved": "0.65 eV"}}, "failed": {"barrier for electrons": "an error in a change of 1.63 eV, against a bar of 0.50 and 1.60 for predicting no change"}}, "known_limit": "Against 12 measured cases on GaN and SiC, ten of this method's conduction edges were within about 0.8 eV, as often high as low. MgO's was about 3 eV too low, and that of an oxide of Al and Ti 1.5 eV too high. So a change in the barrier for electrons between insulators was no better than predicting none.", "caveats": ["By our own rule, a cell is partly crystallised if its cations' strongest Bragg peak is over half a perfect crystal's. Glassy ones have 0.15 to 0.4 of it, and some lie between.", "The hybrid's gaps of these glasses can miss those of real films by about 2 eV either way. Silica's is 9.9 eV against a measured 8.9 (Afanas'ev and Stesmans, 2000), and MgO's barriers on GaN are 2.3 eV for holes and 0.1 for electrons, against a measured 1.2 and 2.8 (Supardan and colleagues, 2019)."], "quench_ps": 14.1, "partly_crystallised": false, "density_g_cm3": 4.083, "optical_permittivity_zz": 3.743, "gap_ev": {"r2scan": 3.779, "hse06": 4.841, "dielectric_dependent_pbe0": 5.769, "dielectric_dependent_pbe0_with_vibrations": 5.571}, "cations": {"Ga": {"anions_around": 4.667, "median_bond_angstrom": 1.867}, "Nb": {"anions_around": 5.286, "median_bond_angstrom": 1.947}}, "largest_force_left_ev_angstrom": 0.028, "structure_from_learned_potential": {"lattice_angstrom": [[11.406, 0.0, 0.0], [0.0, 11.406, 0.0], [0.0, 0.0, 11.406]], "sites_fractional": [["O", 0.724, 0.1356, 0.6449], ["Ga", 0.7753, 0.1601, 0.4931], ["O", 0.8043, 0.4485, 0.679], ["O", 0.6392, 0.1375, 0.0863], ["Nb", 0.5093, 0.0238, 0.1302], ["O", 0.55, 0.3642, 0.2601], ["O", 0.4901, 0.7285, 0.9177], ["Nb", 0.7859, 0.9511, 0.3004], ["O", 0.8527, 0.7598, 0.7305], ["O", 0.2852, 0.8918, 0.8847], ["O", 0.8841, 0.5603, 0.4645], ["O", 0.5105, 0.9288, 0.0074], ["O", 0.1006, 0.712, 0.3591], ["O", 0.2083, 0.0617, 0.2057], ["Ga", 0.1745, 0.9305, 0.7682], ["Nb", 0.8055, 0.6115, 0.7597], ["O", 0.3274, 0.0264, 0.7183], ["O", 0.5641, 0.5088, 0.066], ["Nb", 0.7174, 0.4816, 0.5057], ["O", 0.0398, 0.9942, 0.8388], ["O", 0.5502, 0.9978, 0.7982], ["O", 0.6602, 0.8677, 0.6201], ["Nb", 0.1403, 0.8398, 0.4904], ["Nb", 0.5971, 0.6736, 0.0311], ["Nb", 0.245, 0.1675, 0.0911], ["O", 0.217, 0.7378, 0.586], ["O", 0.7476, 0.6094, 0.1287], ["O", 0.7988, 0.3315, 0.5024], ["O", 0.6931, 0.621, 0.6044], ["O", 0.4354, 0.1366, 0.291], ["O", 0.931, 0.7669, 0.9696], ["O", 0.1237, 0.6169, 0.0302], ["Nb", 0.663, 0.466, 0.1921], ["Ga", 0.5648, 0.7417, 0.5797], ["O", 0.4411, 0.8, 0.6989], ["Nb", 0.1156, 0.6247, 0.8666], ["O", 0.1142, 0.2506, 0.3719], ["O", 0.8441, 0.1131, 0.2453], ["Nb", 0.0948, 0.1289, 0.476], ["O", 0.1553, 0.4486, 0.8217], ["O", 0.5183, 0.7126, 0.1757], ["O", 0.1393, 0.1804, 0.9673], ["O", 0.3972, 0.1245, 0.049], ["O", 0.3873, 0.6006, 0.364], ["Nb", 0.5092, 0.2496, 0.3831], ["O", 0.269, 0.6411, 0.8138], ["O", 0.7045, 0.6168, 0.8822], ["O", 0.9554, 0.2497, 0.7799], ["Nb", 0.338, 0.1516, 0.6214], ["Nb", 0.9275, 0.6934, 0.3903], ["Nb", 0.7875, 0.1907, 0.1176], ["O", 0.2707, 0.7212, 0.198], ["O", 0.278, 0.4972, 0.5994], ["O", 0.7962, 0.7808, 0.3327], ["O", 0.7775, 0.3554, 0.147], ["Ga", 0.9369, 0.8605, 0.8318], ["Nb", 0.4185, 0.7488, 0.3067], ["O", 0.6948, 0.5273, 0.3465], ["Ga", 0.2273, 0.3529, 0.3164], ["O", 0.8902, 0.902, 0.1703], ["Nb", 0.44, 0.8756, 0.8476], ["Ga", 0.004, 0.1416, 0.8902], ["O", 0.9594, 0.5715, 0.8173], ["O", 0.0716, 0.9909, 0.3987], ["Nb", 0.6922, 0.9918, 0.7166], ["Ga", 0.3111, 0.0126, 0.3251], ["O", 0.1707, 0.2141, 0.6191], ["Ga", 0.4138, 0.496, 0.4867], ["Nb", 0.9169, 0.325, 0.6438], ["Nb", 0.8514, 0.7559, 0.1059], ["O", 0.1633, 0.493, 0.2717], ["O", 0.6395, 0.9697, 0.2425], ["O", 0.5211, 0.7845, 0.4272], ["O", 0.8087, 0.965, 0.8244], ["Nb", 0.1391, 0.6341, 0.2039], ["O", 0.3547, 0.3549, 0.416], ["O", 0.9435, 0.1789, 0.5432], ["Nb", 0.2055, 0.382, 0.6867], ["O", 0.6584, 0.1929, 0.3851], ["O", 0.7029, 0.8032, 0.0442], ["O", 0.0866, 0.7803, 0.8011], ["O", 0.4638, 0.6104, 0.5948], ["Ga", 0.3335, 0.6648, 0.67], ["O", 0.4786, 0.176, 0.5404], ["O", 0.3436, 0.2905, 0.7198], ["O", 0.803, 0.0057, 0.4495], ["O", 0.5652, 0.4135, 0.4996], ["O", 0.0477, 0.4056, 0.6063], ["O", 0.9727, 0.7938, 0.5097], ["O", 0.4145, 0.9241, 0.2271], ["O", 0.2598, 0.3073, 0.1663], ["O", 0.2725, 0.095, 0.4659], ["O", 0.8849, 0.1589, 0.9961], ["O", 0.1306, 0.9585, 0.6115], ["O", 0.9604, 0.6613, 0.2089], ["O", 0.2824, 0.8628, 0.393]]}, "structure_after_r2scan": {"lattice_angstrom": [[11.654, 0.033, -0.159], [0.033, 11.39, 0.19], [-0.159, 0.19, 11.142]], "sites_fractional": [["O", 0.734, 0.136, 0.6403], ["Ga", 0.7848, 0.1618, 0.4863], ["O", 0.8064, 0.4428, 0.682], ["O", 0.6343, 0.1366, 0.0773], ["Nb", 0.5044, 0.0292, 0.1267], ["O", 0.5469, 0.3723, 0.2576], ["O", 0.494, 0.7396, 0.9045], ["Nb", 0.7797, 0.9497, 0.3028], ["O", 0.8534, 0.7507, 0.7225], ["O", 0.2829, 0.8904, 0.868], ["O", 0.8827, 0.568, 0.4809], ["O", 0.4951, 0.9355, 0.002], ["O", 0.1015, 0.7143, 0.3681], ["O", 0.2144, 0.0662, 0.2083], ["Ga", 0.1549, 0.9107, 0.7728], ["Nb", 0.806, 0.6044, 0.7611], ["O", 0.3641, 0.0388, 0.7265], ["O", 0.5648, 0.5139, 0.0562], ["Nb", 0.7142, 0.4806, 0.5082], ["O", 0.0313, 0.9809, 0.8461], ["O", 0.5655, 0.9988, 0.7942], ["O", 0.6564, 0.8642, 0.6133], ["Nb", 0.1453, 0.8426, 0.4879], ["Nb", 0.5963, 0.6815, 0.0197], ["Nb", 0.2429, 0.1746, 0.0902], ["O", 0.2164, 0.7434, 0.5981], ["O", 0.7453, 0.6117, 0.1324], ["O", 0.8022, 0.3335, 0.4978], ["O", 0.687, 0.6165, 0.607], ["O", 0.4397, 0.1387, 0.2898], ["O", 0.9208, 0.7597, 0.9762], ["O", 0.1189, 0.6073, 0.0366], ["Nb", 0.6617, 0.4678, 0.1856], ["Ga", 0.5604, 0.7383, 0.5817], ["O", 0.4387, 0.8061, 0.6906], ["Nb", 0.1143, 0.6084, 0.8698], ["O", 0.1218, 0.2508, 0.3743], ["O", 0.8327, 0.1147, 0.245], ["Nb", 0.1019, 0.1286, 0.4832], ["O", 0.1555, 0.4396, 0.8233], ["O", 0.5138, 0.7121, 0.1677], ["O", 0.1336, 0.1745, 0.9662], ["O", 0.3919, 0.1342, 0.0476], ["O", 0.3894, 0.5972, 0.3617], ["Nb", 0.5138, 0.2525, 0.3804], ["O", 0.2645, 0.6345, 0.8205], ["O", 0.7056, 0.6192, 0.8821], ["O", 0.9596, 0.2407, 0.7756], ["Nb", 0.3522, 0.1597, 0.6209], ["Nb", 0.9297, 0.6971, 0.3999], ["Nb", 0.7802, 0.1903, 0.1084], ["O", 0.2632, 0.725, 0.1993], ["O", 0.2722, 0.4986, 0.5937], ["O", 0.7953, 0.7783, 0.335], ["O", 0.7684, 0.3541, 0.1374], ["Ga", 0.9297, 0.8481, 0.8329], ["Nb", 0.4187, 0.7461, 0.2979], ["O", 0.6975, 0.525, 0.3456], ["Ga", 0.2315, 0.3538, 0.3189], ["O", 0.8801, 0.9062, 0.1713], ["Nb", 0.4369, 0.8955, 0.832], ["Ga", 0.9993, 0.1293, 0.8931], ["O", 0.9578, 0.5621, 0.8247], ["O", 0.08, 0.9949, 0.3986], ["Nb", 0.6967, 0.9883, 0.7063], ["Ga", 0.3187, 0.0142, 0.3302], ["O", 0.1807, 0.2129, 0.6236], ["Ga", 0.4121, 0.495, 0.4932], ["Nb", 0.9205, 0.3246, 0.6392], ["Nb", 0.8433, 0.7565, 0.1133], ["O", 0.1643, 0.4969, 0.2857], ["O", 0.6347, 0.97, 0.2437], ["O", 0.5193, 0.7793, 0.4227], ["O", 0.8085, 0.9547, 0.8206], ["Nb", 0.1359, 0.6368, 0.2106], ["O", 0.359, 0.3513, 0.4213], ["O", 0.9502, 0.1797, 0.5364], ["Nb", 0.2079, 0.3802, 0.6846], ["O", 0.6601, 0.1962, 0.3833], ["O", 0.6976, 0.8098, 0.0426], ["O", 0.0764, 0.767, 0.8052], ["O", 0.4595, 0.6073, 0.6052], ["Ga", 0.3358, 0.6682, 0.6801], ["O", 0.4897, 0.1802, 0.5426], ["O", 0.3515, 0.2993, 0.7161], ["O", 0.8069, 0.0036, 0.4534], ["O", 0.5652, 0.4162, 0.5035], ["O", 0.05, 0.4025, 0.602], ["O", 0.9778, 0.8031, 0.5121], ["O", 0.4141, 0.9264, 0.2278], ["O", 0.2533, 0.3159, 0.1632], ["O", 0.2811, 0.0956, 0.4699], ["O", 0.8794, 0.1549, 0.992], ["O", 0.1388, 0.9637, 0.6156], ["O", 0.9601, 0.6644, 0.2176], ["O", 0.2836, 0.8627, 0.3952]]}, "run_times": ["r²SCAN and HSE06 on the channel's crystal in our DFT code (8 atoms): 8 s on 16 vCPUs (Intel Xeon).", "melt and quench of the insulator on the channel with PET-MAD, 10 runs (276 atoms): 643 to 1,804 s each on 16 vCPUs (AMD EPYC, Intel Xeon).", "r²SCAN relaxation of the stack in our DFT code, 10 runs (372 atoms): 258 to 443 s each on 16 vCPUs (AMD EPYC, Intel Xeon).", "melt, quench and vibrations of the glass with PET-MAD, on its energy's gradient, 6 runs (96 atoms): 2,752 to 3,851 s each on 4 vCPUs (AMD EPYC).", "r²SCAN relaxation of the glass in our DFT code, 6 runs (96 atoms): 265 to 511 s each on 16 vCPUs (AMD EPYC, Intel Xeon).", "levels of the glass in our DFT code, once with HSE06 and twice with dielectric-dependent PBE0, 6 runs (96 atoms): 219 to 390 s each on 16 vCPUs (AMD EPYC, Intel Xeon)."]}